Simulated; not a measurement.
{"material": "amorphous Al₀.₅Hf₀.₅O₁.₂₇N₀.₃₂ on InSb", "family": "amorphous insulators on silicon, germanium and other cubic channels", "design": {"channel": "InSb", "host": "Al", "guest": "Hf", "share": 0.5, "nitrogen": 0.2}, "what": "one cell of amorphous Al₀.₅Hf₀.₅O₁.₂₇N₀.₃₂", "formula": "Al22Hf22N14O56", "method": "Quenched from the melt with the learned potential PET-MAD, which also gave the vibrations, and relaxed with its cell in r²SCAN (our DFT code). The gap with vibrations is from one snapshot, so its difference from the gap at rest is noisy. A gap is at Γ. It passes over one filled level for every 20 anions, and up to as many empty ones that are spread over fewer than ten atoms. The optical permittivity is from r²SCAN in VASP.", "check_against_measurements": {"summary": "This method failed its check, against internal photoemission from one group on 12 channels and photoemission from seven groups on silicon. Between channels, a change in the insulator's conduction edge over the channel's valence edge was 0.68 eV off (root mean square), where 0.5 was allowed and predicting no change gives 0.70. A change of insulator was 0.69 eV off for electrons, against 0.64, and 0.87 for holes, against 0.92. Without silica, both were about twice as far off as predicting no change. Against internal photoemission, the conduction edges of insulators other than silica lay 0.5 eV too low on silicon, on average, and 0.5 eV too high on germanium. Barriers for holes were 0.7 eV too high on average, and Al₂O₃'s and HfO₂'s on silicon 0.9 to 2.3 eV too high. Nine of the alloy channels weren't compared, SiGe among them. The channel's gap, which the barrier for electrons subtracts, is unchecked, as are the density, the permittivity and the bonds.", "properties": {}}, "caveats": ["By our own rule, a cell is partly crystallised if its cations' strongest Bragg peak is over half a perfect crystal's. Glassy ones have 0.15 to 0.4 of it, and some lie between.", "The hybrid's gaps of these glasses can miss those of real films by about 2 eV either way. Silica's is 9.9 eV against a measured 8.9 (Afanas'ev and Stesmans, 2000)."], "quench_ps": 13.8, "partly_crystallised": false, "density_g_cm3": 6.563, "optical_permittivity_zz": 3.87, "gap_ev": {"r2scan": 3.83, "hse06": 4.718, "dielectric_dependent_pbe0": 5.533, "dielectric_dependent_pbe0_with_vibrations": 5.521}, "cations": {"Al": {"anions_around": 4.318, "median_bond_angstrom": 1.821}, "Hf": {"anions_around": 6.091, "median_bond_angstrom": 2.117}}, "largest_force_left_ev_angstrom": 0.03, "structure_from_learned_potential": {"lattice_angstrom": [[11.251, 0.0, 0.0], [0.0, 11.251, 0.0], [0.0, 0.0, 11.251]], "sites_fractional": [["Hf", 0.7075, 0.6492, 0.3111], ["Al", 0.1927, 0.793, 0.2989], ["Al", 0.7549, 0.9362, 0.2057], ["Al", 0.03, 0.1053, 0.5018], ["Hf", 0.4598, 0.1223, 0.0843], ["O", 0.0568, 0.5083, 0.8069], ["O", 0.7116, 0.053, 0.1034], ["N", 0.5712, 0.1025, 0.9285], ["Hf", 0.6204, 0.5429, 0.7272], ["O", 0.9178, 0.8695, 0.5401], ["O", 0.7716, 0.9375, 0.8007], ["O", 0.2888, 0.2138, 0.3461], ["Al", 0.4469, 0.2573, 0.3658], ["O", 0.177, 0.7453, 0.668], ["O", 0.4365, 0.0429, 0.254], ["O", 0.1602, 0.555, 0.0259], ["O", 0.4596, 0.7364, 0.0084], ["O", 0.4995, 0.8301, 0.444], ["O", 0.0458, 0.6339, 0.505], ["Al", 0.1919, 0.2106, 0.9975], ["O", 0.8102, 0.6338, 0.1515], ["Hf", 0.0521, 0.8875, 0.6655], ["Al", 0.7692, 0.1946, 0.1376], ["Al", 0.2958, 0.0535, 0.3326], ["O", 0.7551, 0.2467, 0.2797], ["O", 0.7979, 0.3211, 0.4775], ["Hf", 0.9733, 0.7495, 0.1261], ["N", 0.2649, 0.7406, 0.8937], ["O", 0.3614, 0.2722, 0.5528], ["Al", 0.9768, 0.3307, 0.113], ["O", 0.0692, 0.8831, 0.8436], ["Hf", 0.7906, 0.0702, 0.6844], ["Hf", 0.6742, 0.2468, 0.871], ["O", 0.0383, 0.1351, 0.3498], ["O", 0.803, 0.137, 0.88], ["N", 0.139, 0.0682, 0.049], ["N", 0.719, 0.0078, 0.3461], ["Hf", 0.0222, 0.5375, 0.3513], ["O", 0.4892, 0.2789, 0.2085], ["Hf", 0.0356, 0.0453, 0.1972], ["O", 0.8437, 0.5535, 0.4064], ["Al", 0.7992, 0.3909, 0.3353], ["O", 0.7275, 0.4239, 0.8369], ["Al", 0.1983, 0.6497, 0.5469], ["Hf", 0.7666, 0.487, 0.0266], ["N", 0.6647, 0.9622, 0.5775], ["O", 0.7487, 0.7606, 0.4453], ["O", 0.5365, 0.3981, 0.6397], ["N", 0.1344, 0.3357, 0.0819], ["Hf", 0.2082, 0.3412, 0.4687], ["Al", 0.7167, 0.0075, 0.9438], ["O", 0.6619, 0.803, 0.2112], ["O", 0.137, 0.9906, 0.5448], ["O", 0.9786, 0.0671, 0.707], ["O", 0.5944, 0.5388, 0.0842], ["O", 0.1749, 0.4453, 0.3102], ["Al", 0.7416, 0.1725, 0.4172], ["Hf", 0.4451, 0.0081, 0.8234], ["O", 0.951, 0.7059, 0.9526], ["O", 0.2707, 0.7264, 0.429], ["O", 0.7215, 0.6302, 0.921], ["O", 0.2753, 0.5058, 0.5498], ["O", 0.4401, 0.4168, 0.3928], ["N", 0.7145, 0.6995, 0.687], ["O", 0.7061, 0.3088, 0.0462], ["Hf", 0.813, 0.765, 0.8345], ["O", 0.6703, 0.2067, 0.6939], ["O", 0.334, 0.7696, 0.2248], ["Al", 0.0512, 0.2102, 0.7334], ["Hf", 0.2014, 0.9336, 0.949], ["Al", 0.2099, 0.4528, 0.1562], ["N", 0.1316, 0.2153, 0.588], ["O", 0.1461, 0.812, 0.0798], ["N", 0.4853, 0.8463, 0.7581], ["O", 0.4869, 0.5898, 0.8185], ["O", 0.3622, 0.0255, 0.4734], ["O", 0.9238, 0.1846, 0.1241], ["Al", 0.9023, 0.4403, 0.8], ["Hf", 0.8716, 0.6763, 0.5699], ["Al", 0.415, 0.7333, 0.3567], ["Hf", 0.0947, 0.6864, 0.8357], ["O", 0.3477, 0.2207, 0.0055], ["N", 0.9269, 0.4181, 0.9734], ["O", 0.5233, 0.6307, 0.308], ["Hf", 0.2817, 0.1033, 0.6118], ["N", 0.5711, 0.188, 0.4548], ["O", 0.1266, 0.2688, 0.86], ["O", 0.264, 0.0217, 0.7794], ["O", 0.1824, 0.9522, 0.291], ["O", 0.0329, 0.4007, 0.4844], ["O", 0.9264, 0.3053, 0.7131], ["Al", 0.4365, 0.4805, 0.5413], ["Al", 0.5275, 0.2398, 0.6069], ["Al", 0.4194, 0.7274, 0.848], ["Hf", 0.6245, 0.7191, 0.0547], ["N", 0.0747, 0.684, 0.2613], ["O", 0.8602, 0.1001, 0.5128], ["O", 0.7189, 0.8534, 0.9869], ["O", 0.8548, 0.5053, 0.6541], ["N", 0.9142, 0.9081, 0.1832], ["N", 0.9515, 0.7327, 0.7215], ["O", 0.3781, 0.9799, 0.9932], ["Al", 0.9054, 0.3793, 0.572], ["Al", 0.0929, 0.4248, 0.9404], ["O", 0.3497, 0.5217, 0.1474], ["O", 0.9237, 0.4167, 0.2354], ["Al", 0.7867, 0.9211, 0.4693], ["Hf", 0.5043, 0.4611, 0.2206], ["Hf", 0.5787, 0.7978, 0.6111], ["Hf", 0.2866, 0.6869, 0.0665], ["O", 0.5169, 0.6142, 0.5742], ["Hf", 0.5486, 0.006, 0.4204], ["O", 0.4502, 0.1274, 0.6913], ["O", 0.6755, 0.4687, 0.2863]]}, "structure_after_r2scan": {"lattice_angstrom": [[11.155, -0.054, -0.083], [-0.054, 11.245, -0.23], [-0.083, -0.23, 11.325]], "sites_fractional": [["Hf", 0.7085, 0.6481, 0.3057], ["Al", 0.1916, 0.7947, 0.3025], ["Al", 0.7518, 0.9366, 0.2038], ["Al", 0.0278, 0.104, 0.4982], ["Hf", 0.4614, 0.1198, 0.0815], ["O", 0.0561, 0.5043, 0.8098], ["O", 0.7057, 0.0528, 0.1042], ["N", 0.5698, 0.1005, 0.9248], ["Hf", 0.6254, 0.5447, 0.7299], ["O", 0.9152, 0.8702, 0.5467], ["O", 0.7742, 0.9389, 0.8016], ["O", 0.2898, 0.2123, 0.3443], ["Al", 0.4507, 0.2543, 0.3607], ["O", 0.1819, 0.7473, 0.6708], ["O", 0.4386, 0.0428, 0.2498], ["O", 0.1601, 0.5541, 0.0307], ["O", 0.4576, 0.7376, 0.0099], ["O", 0.4976, 0.8296, 0.4482], ["O", 0.0471, 0.6377, 0.505], ["Al", 0.1941, 0.2113, 0.9972], ["O", 0.8169, 0.6337, 0.1487], ["Hf", 0.0563, 0.892, 0.6701], ["Al", 0.7663, 0.1956, 0.1368], ["Al", 0.2985, 0.0526, 0.3261], ["O", 0.7523, 0.2432, 0.2807], ["O", 0.8004, 0.322, 0.4761], ["Hf", 0.9739, 0.7481, 0.125], ["N", 0.2622, 0.7382, 0.8965], ["O", 0.3588, 0.2746, 0.5564], ["Al", 0.9762, 0.3297, 0.1097], ["O", 0.0679, 0.8845, 0.8478], ["Hf", 0.7921, 0.0707, 0.687], ["Hf", 0.6698, 0.2455, 0.8717], ["O", 0.0333, 0.1377, 0.3499], ["O", 0.8006, 0.1399, 0.8825], ["N", 0.1432, 0.0711, 0.0546], ["N", 0.7191, 0.0051, 0.3481], ["Hf", 0.0234, 0.5389, 0.3512], ["O", 0.4903, 0.2764, 0.2064], ["Hf", 0.0341, 0.0478, 0.196], ["O", 0.8433, 0.5526, 0.406], ["Al", 0.7997, 0.3898, 0.3362], ["O", 0.727, 0.4214, 0.8383], ["Al", 0.2014, 0.6524, 0.547], ["Hf", 0.7681, 0.4866, 0.0266], ["N", 0.6643, 0.9625, 0.5785], ["O", 0.7478, 0.759, 0.4438], ["O", 0.5387, 0.3997, 0.6395], ["N", 0.1347, 0.3369, 0.0822], ["Hf", 0.2075, 0.3407, 0.4685], ["Al", 0.7141, 0.0078, 0.9418], ["O", 0.6623, 0.7992, 0.2079], ["O", 0.1323, 0.9894, 0.5414], ["O", 0.9816, 0.0675, 0.7138], ["O", 0.5969, 0.5426, 0.0889], ["O", 0.1766, 0.4467, 0.3121], ["Al", 0.7427, 0.1722, 0.4172], ["Hf", 0.4377, 0.0093, 0.8178], ["O", 0.9536, 0.7058, 0.9496], ["O", 0.2699, 0.7266, 0.43], ["O", 0.7243, 0.6281, 0.9174], ["O", 0.2773, 0.5082, 0.5492], ["O", 0.4437, 0.4141, 0.3926], ["N", 0.7161, 0.702, 0.6872], ["O", 0.705, 0.31, 0.0482], ["Hf", 0.8154, 0.7678, 0.8349], ["O", 0.6703, 0.2059, 0.6948], ["O", 0.3338, 0.77, 0.2296], ["Al", 0.0533, 0.2118, 0.7322], ["Hf", 0.1995, 0.9307, 0.9564], ["Al", 0.2095, 0.4569, 0.1597], ["N", 0.1293, 0.2162, 0.5859], ["O", 0.1477, 0.814, 0.0834], ["N", 0.4823, 0.8451, 0.7588], ["O", 0.4899, 0.5931, 0.819], ["O", 0.3603, 0.0253, 0.4677], ["O", 0.9218, 0.1837, 0.1221], ["Al", 0.8995, 0.4374, 0.8021], ["Hf", 0.8692, 0.6769, 0.5692], ["Al", 0.4138, 0.7302, 0.3587], ["Hf", 0.0934, 0.6838, 0.8295], ["O", 0.3515, 0.2187, 0.0013], ["N", 0.9271, 0.4154, 0.973], ["O", 0.5237, 0.6278, 0.3139], ["Hf", 0.2795, 0.1038, 0.6069], ["N", 0.5712, 0.188, 0.4555], ["O", 0.1296, 0.2702, 0.8608], ["O", 0.2574, 0.0206, 0.7697], ["O", 0.1794, 0.9529, 0.29], ["O", 0.0342, 0.4051, 0.4854], ["O", 0.9268, 0.3045, 0.7107], ["Al", 0.4385, 0.4794, 0.5418], ["Al", 0.5266, 0.2405, 0.6074], ["Al", 0.417, 0.7285, 0.8489], ["Hf", 0.6244, 0.7182, 0.0482], ["N", 0.0735, 0.6837, 0.2612], ["O", 0.8608, 0.1002, 0.5162], ["O", 0.7151, 0.8552, 0.9839], ["O", 0.8538, 0.5057, 0.658], ["N", 0.9125, 0.9086, 0.1791], ["N", 0.9532, 0.7367, 0.7198], ["O", 0.3783, 0.9782, 0.9869], ["Al", 0.9089, 0.3803, 0.5737], ["Al", 0.0939, 0.4235, 0.9418], ["O", 0.3514, 0.5232, 0.1502], ["O", 0.9219, 0.4147, 0.2342], ["Al", 0.7867, 0.9202, 0.4704], ["Hf", 0.5044, 0.4591, 0.2212], ["Hf", 0.5772, 0.7963, 0.613], ["Hf", 0.2857, 0.6867, 0.068], ["O", 0.5187, 0.6143, 0.577], ["Hf", 0.5493, 0.0037, 0.4247], ["O", 0.4497, 0.1278, 0.689], ["O", 0.6778, 0.4668, 0.2815]]}, "run_times": ["r²SCAN and HSE06 on the channel's crystal in our DFT code (8 atoms): 59 s on 16 vCPUs (AMD EPYC).", "melt, quench and vibrations of the glass with PET-MAD, 6 runs (114 atoms): 3,104 to 4,281 s each on 4 vCPUs (AMD EPYC).", "r²SCAN relaxation of the glass in our DFT code, 6 runs (114 atoms): 205 to 747 s each on 16 vCPUs (Intel Xeon).", "levels of the glass in our DFT code, once with HSE06 and twice with dielectric-dependent PBE0, 6 runs (114 atoms): 409 to 640 s each on 16 vCPUs (AMD EPYC).", "melt and quench of the insulator on the channel with PET-MAD, 10 runs (296 atoms): 1,260 to 3,901 s each on 16 vCPUs (AMD EPYC).", "r²SCAN relaxation of the stack in our DFT code, 10 runs (296 atoms): 622 to 1,046 s each on 16 vCPUs (AMD EPYC, Intel Xeon)."]}